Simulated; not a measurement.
{"title": "A matched pair for the selective deposition of HfO₂: Hf(OtBu)₄, with AcOH as the inhibitor, on W(110) and on Si₃N₄", "precursor": "Hf(OtBu)₄ [tetrakis(tert-butoxo)hafnium]", "inhibitor": "AcOH [acetic acid]", "co-reactant": "H₂O [water]", "series": ["Selective deposition: each precursor, after AcOH [acetic acid], on two surfaces. The first is bare W(110), and the second is amorphous Si₃N₄ with 4.3 NH₂ and 4.3 NH per nm²", "Selective deposition: Hf(OtBu)₄ [tetrakis(tert-butoxo)hafnium], after each inhibitor, on two surfaces. The first is bare W(110), and the second is amorphous Si₃N₄ with 4.3 NH₂ and 4.3 NH per nm²"], "method": "Plane-wave PAW DFT, on periodic slabs. Learned potentials quenched any glass and proposed the poses and paths, and r²SCAN+rVV10 refined the lowest, so it gives the structures, bond lengths and charges. The other functionals' energies are single points on those structures, with hybrids only where the slab has a gap. A lower pose or path may exist, and only a few sorts of first reaction were searched. On a layer those were up to three sorts at what is left of the surface, and one attack on the inhibitor.", "known_errors": "Such calculations failed our test of whether they predict a measured selectivity. A kinetic rule, which we fixed beforehand, turned their energies into a call of growth on one surface, on the other, or with no selectivity. It was right for 22 of 50 published cases (44%), where always saying “no selectivity” is right for 25. Of the 25 selective cases it got 6 and had 3 backwards, and it called 9 of the other 25 selective. Where all the functionals agreed it was right for 19 of 38. On 24 further cases it got 11, as does that same guess. This tests the slabs, the energies and that rule together, and says nothing of any one energy's accuracy. The simpler comparisons of rates that are given here weren't tested themselves, and neither they nor the methods' agreement should be read as a forecast of whether or where a film grows. Each surface is one small, ideal patch, which is taken to stay as it is. A rate is that of the most reactive site that was found, however scarce, so a face with few such sites can seem as reactive as one with many. Steps, grain boundaries, dirt, later reactions, the precursor's decomposition in the gas and the growth of nuclei are left out, so a ratio of first steps' rates isn't a film's selectivity. This method's transition states missed our check against measurements: r²SCAN+rVV10 put 18 of 19, mostly of small molecules on silicon and metals, lower against the gas than experiments do, and was off by 0.38 eV on average (76% of their mean size, or 3.7 decades in a rate at 250 °C), and rev-vdW-DF2 by 0.30 eV (59%). A second check judged r²SCAN+rVV10's mean errors by pass marks that we fixed beforehand. Its measurements are mostly of small molecules, and its desorptions mostly of weakly bound ones, near 200 K. The 55 free-energy barriers to desorption from metals were 22% off, mostly too high, which passes, but is no better than guessing one value for all (rev-vdW-DF2 was 30% off, mostly too low, and misses). Without Au and Ag r²SCAN+rVV10's error is 32%, which would miss. The 31 on bare oxides and graphite were 18% off, which passes (rev-vdW-DF2 was 29% off, and misses). The 20 prefactors of desorption were 1.5 decades off, mostly too high, which only just passes, but is no better than guessing one value for all. The 16 free-energy barriers to a first reaction on metals were 26% off, mostly too low, which misses (rev-vdW-DF2 was 26% off, mostly too low, and misses). The 14 free-energy barriers to a layer's decomposition on metals were 51% off, mostly too high, which misses, and is no better than guessing one value for all (rev-vdW-DF2 was 50% off, and misses). The worst was four times too high, in a perfect layer that left its fragments no free site, and 3 more layers gave no value. The 10 chances that a precursor reacts at a collision were 4.2 decades off, too high in 8, which misses, and is no better than guessing one value for all (rev-vdW-DF2 was 4.0 decades off, too high in 8, and misses). About half of those references are our estimates from the dose that saturates a face, whereas the calculation is for its best site. The 12 chances that H₂ or CH₄ reacts at a collision with a metal were 1.6 decades off, too high in 12, which passes (rev-vdW-DF2 was 1.0 decades off, too high in 10, and passes). The 43 full layers' densities were 27% off, which misses. On metals the outcome was right for 42 of 43 molecules that react on heating, and 18 of 27 that leave whole, which misses. Another 5 of its slowest cases hadn't ended. No rate was checked for a precursor of Mo, Ru or Hf, on a native oxide, or for any precursor on a layer. The Si₃N₄ slab isn't in its lowest form. The values here count from the slab as it was prepared, unless they say otherwise.", "definitions": "Energies are electronic ones, in eV, with no zero-point term. A binding energy, a top and a reaction energy count from the surface and the molecule apart, and are negative where they lie lower. A reaction's top is its highest saddle, or what stands in for one, and its products may lie higher still. Its barrier is that top above the whole molecule's bound state, as it's given. No barrier was searched between that state and the gas or a path's start, so the desorption barrier is taken as the binding's size. A reaction's values are those of the site where its path was followed, and its product may lie lower at another. A table of the fastest reaction's rates takes each method's own fastest at each temperature. But on a layer each reaction's way in from the gas was followed too, and gives the top where it's the harder step. A layer's loss counts from the intact layer, with any co-reactant apart. It's that of one of the better-held molecules, so a weaker one may go sooner, and the last ones later. A method that has no value for it is given r²SCAN+rVV10's in the fates. Those and the uptakes are a freshly dosed layer's, before any co-reactant. A star marks what is bound to the surface, and ·H a molecule or ligand that has taken up a hydrogen.", "rates": {"about": "Rates are by transition-state theory, from each named method's energies on r²SCAN+rVV10's structures, with a value for each temperature. The spread is the range of the methods' logarithms. rev-vdW-DF2 and optB88-vdW are close kin, so their agreement shows little. Gases are ideal, with their translation, rigid rotation, symmetry number and spin. Calculated vibrations are r²SCAN+rVV10's harmonic ones, of the whole molecule and of the surface's light atoms that it engages. A small imaginary one counts as real, and any under 50 cm⁻¹ is raised to that. Estimated vibrations come from a rule of ours, which turns a gas's rigid motions into soft vibrations and is fitted to calculated ones, so their prefactors are only typical ones. On 919 calculated states, most of them outside that fit, it misses the free energy's thermal part by 12% on average (about 13-fold in a rate at 280 °C), and by far more with bulky ligands, so it's shifted to match a like calculated state where there is one. For a bulky precursor that is bonded or reacting on an insulator's layer, that shift instead comes from fits of ours to how tightly its structure is held, made on about 4,000 calculated states. With each face left out in turn, they miss those states' thermal part by 5% on average (about threefold in a rate at 250 °C). They're less sure in the most crowded states, and at a top that is no saddle. On a conductor's layer the same fits are used, and are less sure, since they were made on insulators. They're corrected there by half of their mean miss on the clean face, for that precursor or else for others. Every site is taken to cover 0.2 nm², to match the calculated one, to ignore its neighbours and to trap each molecule that strikes it while it's empty. Desorption follows from that by detailed balance. “At once” marks a constant over kT/h, about 10¹³ s⁻¹, where this theory fails and no spread is given. A reaction's rate is how fast an unreacted site is converted for good, if that were its only reaction. A product can fall back until its by-product leaves, or until a further step uses it up, which is assumed to take a second. Only the time that a site spends unreacted is counted, so a rate can exceed that step's. A layer's group that leaves as a molecule counts as lost only once it's in the gas. An H atom that splits off an arriving molecule on a metal is assumed not to return. The rate includes the wait for a molecule, so it can't exceed the collisions, and methods that all reach that limit may still differ on the barrier. Tunnelling, other conformers and a weakly bound molecule's free gliding are left out, so the spread isn't the whole error. These are single steps on an ideal face, and not rates of growth.", "celsius": [150, 250, 350], "pressures_Pa": {"precursor": 10, "inhibitor": 100, "co-reactant": 100}}, "surfaces": {"W(110)": {"is": "bare W(110)", "work_function_eV": {"r²SCAN+rVV10": 4.99}}, "Si₃N₄": {"is": "amorphous Si₃N₄ with 4.3 NH₂ and 4.3 NH per nm²", "note": "This is one patch of 1.2 nm² of one glass, whose sites differ from each other and from other patches'. Its top has tetrahedra that share an edge, which may be unusually reactive.", "slab's_band_edges_from_the_vacuum_eV": {"r²SCAN+rVV10": {"highest_filled": -4.53, "lowest_empty": -0.76}, "HSE06-D3(BJ)": {"highest_filled": -5.15, "lowest_empty": -0.75}}}}, "precursor_on_the_clean_surfaces": {"W(110)": {"cell": "1.48 nm², 84 atoms before the gas, 3×3 k-points and 540 eV", "whole_molecule": {"held_by": "4 bonds between its Hf and the face's W and 3 bonds between its O and the face's W", "shortest_distances_Å": {"its Hf to the face's W": 2.77, "its O to the face's W": 2.11}, "its_most_stretched_bond": "Hf–O, by 15%", "bader_charge_of_the_bound_molecule_e": -0.73, "binding_energy_eV": {"r²SCAN+rVV10": -3.39, "rev-vdW-DF2": -2.69, "optB88-vdW": -2.88, "spread": "0.70 eV (21%)"}, "vibrations": "calculated", "desorption": {"log10_prefactor_per_second_at_250_C": 24.3, "log10_rate_constant_per_second": {"r²SCAN+rVV10": [-16.8, -8.9, -3.6], "rev-vdW-DF2": [-8.4, -2.1, 2.1], "optB88-vdW": [-10.8, -4.0, 0.5], "spread": [8.4, 6.8, 5.7]}}}, "fastest_reaction_by_r²SCAN+rVV10_at_250_C": {"equation": "Hf(OtBu)₄ → C₁₆H₃₅HfO₄* + H*, by C–H scission", "sort": "scission of one of its C–H bonds", "lengths_at_its_top_Å": {"C–H, parting": 1.47}, "bader_charge_of_the_gas's_atoms_at_its_end_e": -1.64, "reaction_energy_eV": {"r²SCAN+rVV10": -4.15, "rev-vdW-DF2": -3.29, "optB88-vdW": -3.38, "spread": "0.86 eV (21%)"}, "vibrations": "calculated", "log10_prefactor_per_second_at_250_C": 13.2}, "other_reactions": [{"equation": "Hf(OtBu)₄ → Hf(OtBu)₃* + OtBu*", "doubts": ["Some of these results are doubtful; see the notes after them."], "r²SCAN+rVV10": {"reaction_energy_eV": -3.65}, "notes_on_the_results": {"doubts": ["At 250 °C its product mostly falls back.", "On its path the molecule comes near its periodic image, so the values include that contact.", "Its reaction energy is that of a lower form of the product, to which no way was calculated."]}}]}, "Si₃N₄": {"whole_molecule": {"held_by": "2 bonds between its Hf and the face's N and 1 hydrogen bond between its O and the face's H", "shortest_distances_Å": {"its Hf to the face's N": 2.39, "its O to the face's H": 1.94}, "its_most_stretched_bond": "Hf–O, by 8%", "bader_charge_of_the_bound_molecule_e": -0.11, "binding_energy_eV": {"r²SCAN+rVV10": -1.5, "optB88-vdW": -1.64, "HSE06-D3(BJ)": -1.54, "ωB97M-V": -1.7}, "vibrations": "calculated", "desorption": {"log10_prefactor_per_second_at_250_C": 24.1, "log10_rate_constant_per_second": {"r²SCAN+rVV10": [7.4, 10.6, 12.7], "rev-vdW-DF2": [11.8, "at once", "at once"], "optB88-vdW": [5.6, 9.2, 11.6], "HSE06-D3(BJ)": [6.9, 10.2, 12.4], "ωB97M-V": [5.0, 8.6, 11.1], "spread": [6.8, null, null]}}}, "fastest_reaction_by_r²SCAN+rVV10_at_250_C": {"equation": "N–H* + Hf(OtBu)₄ → N–Hf(OtBu)₃* + tBuOH", "sort": "exchange of its OtBu with the face's N–H", "lengths_at_its_top_Å": {"N–H, parting": 1.28, "H–O, forming": 1.25, "Hf–N, forming": 2.27}, "reaction_energy_with_the_by_product_in_the_gas_eV": {"r²SCAN+rVV10": -0.61, "rev-vdW-DF2": -0.39, "optB88-vdW": -0.69, "HSE06-D3(BJ)": -0.77, "ωB97M-V": -0.72, "spread": "0.38 eV (62%)"}, "desorption_barrier_of_the_by_product_eV": {"r²SCAN+rVV10": 0.7, "rev-vdW-DF2": 0.57, "optB88-vdW": 0.77, "HSE06-D3(BJ)": 0.62, "ωB97M-V": 0.8, "spread": "0.23 eV (33%)"}, "vibrations": "calculated", "log10_prefactor_per_second_at_250_C": 13.2}}}, "inhibitor_on_the_clean_surfaces": {"W(110)": {"doubts": ["Some of these results are doubtful; see the notes after them."], "whole_molecule": {"held_by": "1 bond between its C and the face's W and 3 bonds between its O and the face's W", "shortest_distances_Å": {"its C to the face's W": 2.2, "its O to the face's W": 2.11}, "its_most_stretched_bond": "C–O, by 21%", "bader_charge_of_the_bound_molecule_e": -1.06, "binding_energy_eV": {"r²SCAN+rVV10": -2.12, "rev-vdW-DF2": -1.82, "optB88-vdW": -1.83, "spread": "0.30 eV (14%)"}, "vibrations": "calculated", "desorption": {"log10_prefactor_per_second_at_250_C": 18.9, "log10_rate_constant_per_second": {"r²SCAN+rVV10": [-5.9, -1.2, 2.0], "rev-vdW-DF2": [-2.4, 1.7, 4.5], "optB88-vdW": [-2.5, 1.6, 4.4], "spread": [3.5, 2.9, 2.5]}}}, "fastest_reaction_by_r²SCAN+rVV10_at_250_C": {"equation": "AcOH → OAc* + H*, by O–H scission", "sort": "scission of its O–H bond", "lengths_at_its_top_Å": {"O–H, parting": 1.28}, "bader_charge_of_the_gas's_atoms_at_its_end_e": -1.18, "vibrations": "calculated and estimated", "log10_prefactor_per_second_at_250_C": 15.1}, "other_reactions": [{"equation": "AcOH → C₂H₃O₂* + H*, by C–H scission", "doubts": ["Some of these results are doubtful; see the notes after them."], "notes_on_the_results": {"doubts": ["Its reaction energy is that of a lower form of the product, to which no way was calculated."]}}], "notes_on_the_results": {"doubts": ["The bound molecule has a bond far longer than in the gas (C–O, by 21%), so it's only loosely called whole."]}}, "Si₃N₄": {"cell": "1.16 nm², 105 atoms before the gas, 1×1 k-points and 540 eV", "whole_molecule": {"held_by": "1 hydrogen bond between its H and the face's N and 2 hydrogen bonds between its O and the face's H", "shortest_distances_Å": {"its H to the face's N": 1.56, "its O to the face's H": 1.89}, "its_most_stretched_bond": "O–H, by 8%", "bader_charge_of_the_bound_molecule_e": -0.1, "binding_energy_eV": {"r²SCAN+rVV10": -1.02, "rev-vdW-DF2": -0.93, "optB88-vdW": -1.04, "HSE06-D3(BJ)": -1.05, "ωB97M-V": -0.95, "spread": "0.12 eV (12%)"}, "vibrations": "calculated", "desorption": {"log10_prefactor_per_second_at_250_C": 18.2, "log10_rate_constant_per_second": {"r²SCAN+rVV10": [6.9, 9.0, 10.5], "rev-vdW-DF2": [7.9, 9.9, 11.2], "optB88-vdW": [6.6, 8.9, 10.3], "HSE06-D3(BJ)": [6.5, 8.8, 10.3], "ωB97M-V": [7.8, 9.8, 11.1], "spread": [1.4, 1.1, 0.9]}}}, "fastest_reaction_by_r²SCAN+rVV10_at_250_C": {"equation": "NH₂* + AcOH → OAc* + NH₃", "doubts": ["Some of these results are doubtful; see the notes after them."], "sort": "condensation of its O–H with the face's N–H group", "lengths_at_its_top_Å": {"O–H, parting": 1.55, "H–N, forming": 1.07, "Si–O, forming": 2.17}, "reaction_energy_with_the_by_product_in_the_gas_eV": {"r²SCAN+rVV10": -0.68, "rev-vdW-DF2": -0.58, "optB88-vdW": -0.68, "HSE06-D3(BJ)": -0.63, "ωB97M-V": -0.69, "spread": "0.11 eV (16%)"}, "desorption_barrier_of_the_by_product_eV": {"r²SCAN+rVV10": 0.33, "rev-vdW-DF2": 0.28, "optB88-vdW": 0.34, "HSE06-D3(BJ)": 0.29, "ωB97M-V": 0.34, "spread": "0.06 eV (18%)"}, "vibrations": "calculated and estimated", "log10_prefactor_per_second_at_250_C": 13.3, "notes_on_the_results": {"doubts": ["Its top has no imaginary vibration among the atoms that were moved, so it's very flat, or needs more of the face to move."]}}, "other_reactions": [{"equation": "AcOH → OAc* + H*, by O–H scission, opening one of the face's Si–N bonds", "notes_on_the_results": {"doubts": ["At 250 °C its product mostly falls back."]}}]}}, "inhibitor_layers": {"W(110)": {"molecules_in_the_cell": 11, "molecules_per_nm2": 7.4, "height_Å": 4.7, "bonds_to_the_face": {"O–W": {"for_each_molecule": 1.9, "mean_Å": 2.08}}, "share_of_the_face_hidden_from_above": 0.98, "widest_opening_from_above_Å": 0.5, "widest_opening_with_one_missing_Å": 0.9, "energy_of_adding_the_first_eV": {"r²SCAN+rVV10": -2.27, "rev-vdW-DF2": -2.1, "optB88-vdW": -2.2, "spread": "0.17 eV (7%)"}, "loss_by_heat": {"equation": "C₂H₃O₂* → C₂H₃O* + O*", "doubts": ["An acid's layer on a metal may also decompose by C–H scission, which wasn't searched, and so may go far sooner than this.", "Some of these results are doubtful; see the notes after them."], "reaction_energy_eV": {"r²SCAN+rVV10": 2.0, "rev-vdW-DF2": 1.94, "optB88-vdW": 1.96, "spread": "0.06 eV (3%)"}, "vibrations": "calculated and estimated", "log10_rate_of_crossing_its_top_per_molecule_per_second": {"r²SCAN+rVV10": [-12.4, -7.5, -4.1], "rev-vdW-DF2": [-11.5, -6.8, -3.5], "optB88-vdW": [-12.0, -7.2, -3.9], "spread": [0.9, 0.7, 0.6]}, "notes_on_the_results": {"doubts": ["By r²SCAN+rVV10 at 250 °C its product mostly falls back, so its rate of crossing is an upper limit on its decomposing by this path.", "In C₂H₃O₂* → C₂H₃O* + O* nothing was followed to the gas. Its products lie where the path ended, which may be far above their lowest places. So the molecule may decompose nearly as fast as it crosses that top.", "The layer is crowded, in that its weakest molecule gains 1.5 eV less than a lone one in r²SCAN+rVV10. Any one molecule's loss can relieve that, so a fast loss may only thin the layer."]}}, "loss_by_H₂O": {"equation": "C₂H₃O₂* + H₂O → AcOH + OH*", "doubts": ["Some of these results are doubtful; see the notes after them."], "reaction_energy_with_the_by_product_in_the_gas_eV": {"r²SCAN+rVV10": 1.15, "optB88-vdW": 1.14}, "the_same_with_the_product_settled_to_a_lower_form_which_the_rates_do_not_use_eV": {"r²SCAN+rVV10": 0.74, "rev-vdW-DF2": 0.55, "optB88-vdW": 0.64, "spread": "0.19 eV (26%)"}, "vibrations": "calculated", "log10_rate_per_molecule_per_second": {"r²SCAN+rVV10": [-23.5, -18.8, -15.6], "rev-vdW-DF2": [-25.2, -20.2, -16.8], "optB88-vdW": [-25.2, -20.1, -16.7], "spread": [1.7, 1.4, 1.2]}, "notes_on_the_results": {"doubts": ["Its saddle is DFT's version of a proposed path's top, and wasn't joined to the reactants and the product, so a higher one may lie on the way.", "The layer is crowded, in that its weakest molecule gains 1.5 eV less than a lone one in r²SCAN+rVV10. Any one molecule's loss can relieve that, so a fast loss may only thin the layer."]}}}, "Si₃N₄": {"form": "a layer of C₂H₃O₂ from AcOH, held by O–Si bonds, in place of some of the face's NH₂ (AcOH + NH₂* → C₂H₃O₂* + NH₃)", "molecules_in_the_cell": 5, "molecules_per_nm2": 4.3, "height_Å": 2.9, "bonds_to_the_face": {"O–Si": {"for_each_molecule": 1.0, "mean_Å": 1.67}}, "hydrogen_bonds": {"the face's N–H to its O": {"for_each_molecule": 0.6, "mean_Å": 2.16}}, "share_of_the_face_hidden_from_above": 0.73, "widest_opening_from_above_Å": 3.4, "widest_opening_with_one_missing_Å": 3.4, "face's_protons_left_in_the_cell": {"N–H": 5}, "energy_of_adding_the_first_eV": {"r²SCAN+rVV10": -0.74, "rev-vdW-DF2": -0.68, "optB88-vdW": -0.79, "HSE06-D3(BJ)": -0.7, "ωB97M-V": -0.77, "spread": "0.11 eV (15%)"}, "loss_by_heat": {"equation": "C₂H₃O₂* + H* → AcOH", "doubts": ["Some of these results are doubtful; see the notes after them."], "note": "In r²SCAN+rVV10 its top is crossed far faster than this, and the rate is set by the escape of what leaves.", "reaction_energy_with_the_by_product_adsorbed_eV": {"r²SCAN+rVV10": 1.95, "rev-vdW-DF2": 1.85, "optB88-vdW": 1.94, "HSE06-D3(BJ)": 1.97, "ωB97M-V": 2.05, "spread": "0.20 eV (10%)"}, "reaction_energy_with_the_by_product_in_the_gas_eV": {"r²SCAN+rVV10": 4.13, "rev-vdW-DF2": 3.84, "optB88-vdW": 4.05, "HSE06-D3(BJ)": 4.16, "ωB97M-V": 4.24, "spread": "0.40 eV (10%)"}, "vibrations": "calculated", "log10_rate_per_molecule_per_second": {"r²SCAN+rVV10": [-30.1, -20.9, -14.6], "rev-vdW-DF2": [-26.7, -18.1, -12.3], "optB88-vdW": [-29.2, -20.1, -14.0], "HSE06-D3(BJ)": [-30.4, -21.1, -14.9], "ωB97M-V": [-31.4, -21.9, -15.5], "spread": [4.7, 3.8, 3.2]}, "notes_on_the_results": {"doubts": ["One of its bonds parts where no saddle was located, so its saddle is that of another stage.", "Its saddle is very loose, or another motion's.", "The layer is crowded, in that its weakest molecule gains 0.3 eV less than a lone one in r²SCAN+rVV10. Any one molecule's loss can relieve that, so a fast loss may only thin the layer."]}}, "loss_by_H₂O": {"equation": "C₂H₃O₂* + H₂O → AcOH + OH*", "doubts": ["Some of these results are doubtful; see the notes after them."], "reaction_energy_with_the_by_product_in_the_gas_eV": {"r²SCAN+rVV10": -0.06, "rev-vdW-DF2": -0.08, "optB88-vdW": 0.02, "HSE06-D3(BJ)": -0.05, "ωB97M-V": 0.03, "spread": "0.11 eV"}, "vibrations": "calculated", "log10_rate_per_molecule_per_second": {"r²SCAN+rVV10": [-3.3, -2.5, -2.0], "rev-vdW-DF2": [-3.9, -3.0, -2.4], "optB88-vdW": [-3.5, -2.7, -2.1], "HSE06-D3(BJ)": [-5.0, -3.9, -3.1], "ωB97M-V": [-4.0, -3.1, -2.5], "spread": [1.7, 1.4, 1.1]}, "notes_on_the_results": {"doubts": ["One of its bonds parts where no saddle was located, so its saddle is that of another stage.", "The layer is crowded, in that its weakest molecule gains 0.3 eV less than a lone one in r²SCAN+rVV10. Any one molecule's loss can relieve that, so a fast loss may only thin the layer."]}}}}, "precursor_on_a_full_layer": {"W(110)": {"cell": "1.48 nm², with 161 atoms in the slab and its layer, 2×2 k-points and a cutoff of 540 eV", "whole_molecule": {"held_by": "no bond or hydrogen bond, going by distances", "shortest_distances_Å": {"its H to an inhibitor's H": 2.11}, "height_of_its_Hf_above_the_undisturbed_layer's_highest_heavy_atom_Å": 4.4, "bader_charge_of_the_bound_molecule_e": 0.01, "binding_energy_eV": {"r²SCAN+rVV10": -0.75, "rev-vdW-DF2": -0.62, "optB88-vdW": -1.02, "spread": "0.40 eV (53%)"}, "vibrations": "estimated", "desorption": {"log10_rate_constant_per_second": {"r²SCAN+rVV10": ["at once", "at once", "at once"], "rev-vdW-DF2": ["at once", "at once", "at once"], "optB88-vdW": [10.0, 12.1, "at once"]}}}}, "Si₃N₄": {"cell": "1.16 nm², with 125 atoms in the slab and its layer, 1×1 k-points and a cutoff of 540 eV", "doubts": ["Some of these results are doubtful; see the notes after them."], "whole_molecule": {"held_by": "no bond or hydrogen bond, going by distances", "shortest_distances_Å": {"its Hf to an inhibitor's H": 3.04}, "height_of_its_Hf_above_the_undisturbed_layer's_highest_heavy_atom_Å": 2.3, "bader_charge_of_the_bound_molecule_e": 0.02, "binding_energy_eV": {"r²SCAN+rVV10": -0.97, "rev-vdW-DF2": -0.76, "optB88-vdW": -1.34, "HSE06-D3(BJ)": -0.95}, "vibrations": "estimated", "desorption": {"log10_prefactor_per_second_at_250_C": 20.8, "log10_rate_constant_per_second": {"r²SCAN+rVV10": [10.7, 12.6, "at once"], "rev-vdW-DF2": ["at once", "at once", "at once"], "optB88-vdW": [6.2, 9.0, 10.9], "HSE06-D3(BJ)": [10.8, 12.7, "at once"], "ωB97M-V": [8.7, 11.0, 12.6]}}}, "notes_on_the_results": {"doubts": ["The bound precursor comes within 2.4 Å of its periodic image, so its energy includes that contact."]}}}, "precursor_on_a_layer_with_one_molecule_missing": {"W(110)": {"cell": "1.48 nm², with 154 atoms in the slab and its layer, 2×2 k-points and a cutoff of 540 eV", "whole_molecule": {"held_by": "no bond or hydrogen bond, going by distances", "shortest_distances_Å": {"its H to an inhibitor's H": 2.12}, "height_of_its_Hf_above_the_undisturbed_layer's_highest_heavy_atom_Å": 4.4, "bader_charge_of_the_bound_molecule_e": 0.01, "binding_energy_eV": {"r²SCAN+rVV10": -0.64, "rev-vdW-DF2": -0.52, "optB88-vdW": -0.89, "spread": "0.37 eV (58%)"}, "vibrations": "estimated", "desorption": {"log10_rate_constant_per_second": {"r²SCAN+rVV10": ["at once", "at once", "at once"], "rev-vdW-DF2": ["at once", "at once", "at once"], "optB88-vdW": [11.5, "at once", "at once"]}}}, "fastest_reaction_by_r²SCAN+rVV10_at_250_C": {"equation": "Hf(OtBu)₄ → C₁₆H₃₅HfO₄* + H*, by C–H scission", "doubts": ["Its way in between the inhibitors wasn't followed all the way from the gas, and may have a higher point.", "Some of these results are doubtful; see the notes after them."], "sort": "scission of one of its C–H bonds", "lengths_at_its_top_Å": {"C–H, parting": 1.85}, "reaction_energy_eV": {"r²SCAN+rVV10": 2.28, "rev-vdW-DF2": 2.83, "optB88-vdW": 2.37, "spread": "0.55 eV (24%)"}, "vibrations": "estimated", "log10_prefactor_per_second_at_250_C": 9.8, "notes_on_the_results": {"doubts": ["By r²SCAN+rVV10 at 250 °C its H could return within a second, so its rate holds only if that H is carried off."]}}}, "Si₃N₄": {"cell": "1.16 nm², with 121 atoms in the slab and its layer, 1×1 k-points and a cutoff of 540 eV", "doubts": ["Some of these results are doubtful; see the notes after them."], "whole_molecule": {"held_by": "bonding of its Hf to an inhibitor's O", "shortest_distances_Å": {"its Hf to an inhibitor's O": 2.31}, "height_of_its_Hf_above_the_undisturbed_layer's_highest_heavy_atom_Å": 2.0, "bader_charge_of_the_bound_molecule_e": 0.0, "binding_energy_eV": {"r²SCAN+rVV10": -1.33, "rev-vdW-DF2": -1.04, "optB88-vdW": -1.59, "HSE06-D3(BJ)": -1.24, "ωB97M-V": -1.5, "spread": "0.55 eV (41%)"}, "vibrations": "estimated", "desorption": {"log10_prefactor_per_second_at_250_C": 21.6, "log10_rate_constant_per_second": {"r²SCAN+rVV10": [7.1, 9.9, 11.8], "rev-vdW-DF2": [10.6, 12.7, "at once"], "optB88-vdW": [4.0, 7.4, 9.6], "HSE06-D3(BJ)": [8.1, 10.7, 12.5], "ωB97M-V": [5.1, 8.3, 10.4], "spread": [6.6, 5.3, null]}}}, "fastest_reaction_by_r²SCAN+rVV10_at_250_C": {"equation": "N–H* + Hf(OtBu)₄ → N–Hf(OtBu)₃* + tBuOH", "sort": "exchange of its OtBu with the face's N–H", "lengths_at_its_top_Å": {"N–H, parting": 1.72, "H–O, forming": 1.01, "Hf–N, forming": 2.87}, "reaction_energy_with_the_by_product_in_the_gas_eV": {"r²SCAN+rVV10": 0.61, "rev-vdW-DF2": 0.87, "optB88-vdW": 0.41, "HSE06-D3(BJ)": 0.62, "ωB97M-V": 0.4, "spread": "0.47 eV (77%)"}, "desorption_barrier_of_the_by_product_eV": "The products lie under 0.1 eV higher apart than where the path ended, which may be a strained state.", "vibrations": "calculated and estimated", "log10_prefactor_per_second_at_250_C": 10.1}, "other_reactions": [{"equation": "[C₂H₃O₂]* + Hf(OtBu)₄ → OtBu* + [C₂H₃O₂]Hf(OtBu)₃, where the inhibitor's group is in square brackets", "doubts": ["Some of these results are doubtful; see the notes after them."], "r²SCAN+rVV10": {"reaction_energy_with_the_by_product_in_the_gas_eV": -0.64}, "notes_on_the_results": {"doubts": ["Its saddle wasn't followed down to the reactants and the products.", "The surface without what leaves was built afresh from the undisturbed layer, which gave a lower form than the search's own. No path to that form was searched."]}}], "notes_on_the_results": {"doubts": ["The bound precursor comes within 2.5 Å of its periodic image, so its energy includes that contact."]}}}, "comparison": {"about": "These are calculated steps on ideal slabs, and no forecast of whether or where a film grows, even where the methods agree. A rule that we built on such steps called 22 of 50 published cases of selective deposition rightly (44%), where always saying “no selectivity” gets 25. What follows comes from the same states as the rates above. The precursor's uptake is how often an empty site gains it for at least a second. Where the bound molecule stays that long, every collision is assumed to count, less any that a calculated saddle before that state turns back. Otherwise it's the collisions times the chance of its likeliest reaction that leaves its central atom there. It has a range where a product can fall back or carry that atom off, or where the whole molecule, if it ignored its neighbours, would fill most sites but leaves within a second, as the further step that uses that state up takes a second or no time. Where r²SCAN+rVV10 has a by-product leave within that second, its calculated exit is the further step, and gives no range. By our own criterion the inhibitor stays where a lone molecule takes the layer's form within 100 s at 100 Pa, and then can't return to the gas within a second. A form that loses an H to a metal, or an acidic one to a bare metallic nitride's N or a metal's adsorbed O (whose hop to the metal is assumed), stays instead unless it's over 0.2 eV uphill in free energy, with that H adsorbed or gone as H₂ at 0.1 Pa, and always where we lack the H's energy. The layer is then taken to be complete, unless heat removes one of its molecules, or takes one over the top of a scission on a metal (other than a β hydrogen's), within a second, which may only thin it, and the precursor then has no rate. Nor has it where a form that wouldn't last crosses such a top, or loses one of two fragments other than H, sooner than it returns to the gas. Otherwise, where no form stays the surface is taken to be clean, though a few molecules may still break there, and where only another form does, whose layer wasn't calculated, the precursor has no rate. A layer is full by our own cut-off on what a further molecule gains, and a missing molecule's site is as it was before the inhibitor came. Further bonds, cross-links and reactions of a molecule's leftover ligands are left out, and only a few sorts of loss were searched. A form that has given off a by-product is assumed not to return, though on a hydroxylated oxide it might, by taking a neighbouring OH's proton.", "the_inhibitor's_fate": {"W(110)": {"note": "These leave out a possible way of decomposing, which wasn't searched.", "r²SCAN+rVV10": ["stays", "stays", "stays"], "rev-vdW-DF2": ["stays", "stays", "stays but may not fill its layer"], "optB88-vdW": ["stays", "stays", "stays"]}, "Si₃N₄": {"r²SCAN+rVV10": ["stays", "stays", "stays"], "rev-vdW-DF2": ["stays", "stays", "stays"], "optB88-vdW": ["stays", "stays", "stays"], "HSE06-D3(BJ)": ["stays", "stays", "stays"], "ωB97M-V": ["stays", "stays", "stays"]}}, "log10_of_the_precursor's_uptake_on_W(110)_over_that_on_Si₃N₄": {"without the inhibitor": {"r²SCAN+rVV10": [0.0, 1.4, 2.8], "rev-vdW-DF2": [3.1, 5.6], "optB88-vdW": [0.0, 0.3, 1.7]}}, "at_250_C": {"the inhibitor": "By r²SCAN+rVV10, on W(110) the inhibitor stays, and on Si₃N₄ it stays. On W(110) the layer may decompose far sooner than calculated, by a scission that wasn't searched. On Si₃N₄ H₂O removes a better-held molecule of the layer in very roughly 10^3 s (C₂H₃O₂* + H₂O → AcOH + OH*, -0.1 eV), which may only thin it, as it's crowded. What that leaves can differ from the calculated gap.", "without the inhibitor": "By r²SCAN+rVV10, on W(110) the precursor binds by 3.4 eV and stays, and is assumed to be taken up at every collision, which is an upper limit, as any barrier on its way in is left out. On Si₃N₄ the precursor is taken up by reacting (N–H* + Hf(OtBu)₄ → N–Hf(OtBu)₃* + tBuOH), at about 10^3 s⁻¹. Its calculated uptake is at least tenfold faster on W(110) by r²SCAN+rVV10 and rev-vdW-DF2, but within tenfold on the two by optB88-vdW. It's over 1 s⁻¹ on both by r²SCAN+rVV10 and optB88-vdW."}}}